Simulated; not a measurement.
{"material": "amorphous Al₄₁Si₃₂Ba₂₇ oxynitride with 19% N", "nominal_atomic_percent": {"Al": 17.14, "Ba": 11.28, "N": 11.06, "O": 47.15, "Si": 13.37}, "how_its_cells_were_made": "The learned potential PET-MAD-S 1.6 cooled 6 melts of about 99 atoms (starting temperature 4000 to 4300 K) at 88 to 95 K/ps, with its pressure corrected to DFT's, to 45% of their starting temperature, and then to 300 K in a few ps. VASP, in r²SCAN+rVV10 without spin, then relaxed each glass's atoms and volume at 0 K. Springs kept the hot anions from pairing. So fast a quench leaves more disorder than a real glass has, and the composition may really crystallise or unmix.", "cell": "Number 3 of 6. One cell's values scatter about the glass's.", "atoms_in_the_cell": {"Al": 17, "Ba": 12, "N": 11, "O": 47, "Si": 13}, "structure": {"method": "A learned potential's quench, last relaxed in r²SCAN+rVV10 by our DFT code.", "cubic_cell_side_angstrom": 11.309, "positions_angstrom": {"Al": [[8.72, 5.6, 2.44], [8.79, 6.33, 7.95], [9.68, 4.42, 5.16], [9.1, 1.37, 7.67], [9.61, 9.25, 7.41], [6.93, 8.18, 6.35], [3.21, 4.03, 8.26], [6.04, 4.62, 1.35], [0.5, 2.66, 6.95], [9.06, 7.12, 5.04], [3.88, 11.12, 2.13], [1.95, 8.53, 1.83], [3.64, 6.5, 0.55], [10.03, 10.46, 10.03], [6.34, 2.72, 7.03], [0.18, 10.96, 7.81], [4.49, 10.55, 10.38]], "Ba": [[0.75, 6.93, 6.74], [5.38, 2.41, 10.27], [1.06, 0.57, 1.07], [7.31, 11.28, 4.54], [5.77, 7.79, 2.93], [0.66, 10.35, 4.56], [1.57, 4.62, 2.81], [3.4, 1.75, 5.84], [11.02, 6.86, 10.91], [8.69, 2.08, 1.54], [6.65, 7.27, 10.22], [5.0, 5.51, 5.89]], "N": [[8.8, 3.03, 4.17], [4.79, 3.45, 7.6], [9.12, 5.12, 9.31], [1.38, 8.97, 0.21], [7.1, 4.79, 2.88], [0.49, 4.47, 9.76], [11.09, 3.26, 5.39], [6.95, 4.32, 11.12], [9.61, 10.99, 8.33], [6.15, 2.19, 3.57], [10.49, 9.65, 2.32]], "O": [[6.67, 9.83, 7.17], [1.31, 3.09, 0.76], [7.14, 6.93, 7.66], [0.62, 7.38, 2.39], [3.99, 7.15, 10.24], [4.74, 3.42, 1.55], [10.42, 2.67, 8.13], [3.81, 3.73, 4.02], [4.2, 8.07, 7.82], [3.83, 0.17, 0.41], [10.51, 7.98, 4.46], [10.7, 1.16, 3.49], [3.29, 7.43, 1.98], [3.12, 9.99, 9.51], [3.01, 5.82, 8.07], [6.82, 3.8, 5.65], [7.67, 2.24, 8.03], [5.3, 6.16, 0.98], [9.88, 0.04, 0.27], [5.33, 11.31, 9.01], [9.71, 5.62, 3.91], [2.56, 8.46, 5.71], [5.52, 10.49, 2.42], [9.34, 4.99, 0.89], [9.35, 9.07, 10.95], [9.76, 7.77, 8.37], [7.32, 7.1, 4.87], [5.89, 0.98, 6.53], [0.53, 10.4, 9.5], [2.23, 5.45, 0.32], [9.12, 7.34, 2.18], [6.76, 0.77, 0.52], [1.75, 7.93, 9.0], [3.61, 1.34, 2.97], [11.3, 9.51, 6.88], [3.02, 3.56, 9.95], [7.87, 10.01, 1.67], [4.14, 10.45, 6.7], [0.95, 0.93, 6.95], [9.47, 3.02, 10.55], [5.79, 9.62, 11.24], [8.66, 8.72, 6.06], [5.25, 8.35, 5.53], [9.47, 1.04, 5.92], [9.48, 5.8, 6.36], [1.97, 3.51, 7.17], [2.52, 10.08, 2.62]], "Si": [[1.76, 9.33, 10.0], [3.94, 8.85, 6.38], [8.54, 4.44, 10.81], [1.73, 4.06, 10.83], [10.48, 8.05, 2.82], [10.35, 3.82, 9.37], [3.25, 7.22, 8.83], [9.43, 9.92, 1.09], [6.46, 10.63, 1.05], [7.15, 3.47, 4.04], [10.08, 2.03, 4.7], [5.56, 10.96, 7.45], [4.62, 2.68, 3.01]]}}, "density": {"method": "The volume that VASP's r²SCAN+rVV10 gave after the learned potential's quench.", "known_error": "It was 4% from the measured density (root mean square) in 45 oxide glasses and dense films.", "g_per_cm3": 3.88}, "thermal_conductivity": {"method": "Calculated by the harmonic theory of Allen and Feldman, in r²SCAN+rVV10 without spin, by our plane-wave PAW DFT code. That relaxed the cell's atoms again at its volume, to 0.003 eV/Å, and found its force constants by perturbation theory, at 500 eV and Γ. They were interpolated to 4×4×4 wavevectors, with the long-ranged forces of the Born charges. A mode's diffusivity sums its couplings to the others by the heat flux, and we gave that sum's delta function a Gaussian's standard deviation of 1.3 meV, which is four spacings of the lower half of the modes. The modes have Bose–Einstein statistics, and the structure is frozen at every temperature. Anharmonicity, the long free paths of sound waves, any electrons' heat and a film's interfaces are left out.", "known_error": "It usually reads low, and it failed its check on films. For about 55 bulk oxide glasses at room temperature, it gave a median 0.8 of the measured value, and 0.65 to 1.1 for eight in ten. About a quarter of those were measured as diffusivities, which we multiplied by our own heat capacities. For 19 oxide and nitride films the median was 0.8 too, but that range was 0.5 to 1.6, and it predicted the changes between one laboratory's films no better than assuming none. In–Zn and In–Ga–Zn oxides read 0.45 to 0.75, and no oxide of Hf or Zr could be checked. Other temperatures are nearly unchecked, and the cold values can be much lower still, as Si₃N₄'s was at 100 K.", "at_300_k_w_per_m_k": 0.684, "along_x_y_and_z_at_300_k_w_per_m_k": [0.71, 0.689, 0.652], "by_temperature_w_per_m_k": {"100 K": 0.328, "150 K": 0.462, "200 K": 0.56, "250 K": 0.632, "300 K": 0.684, "400 K": 0.752, "500 K": 0.793, "600 K": 0.817}}, "dielectric_response": {"method": "Perturbation theory in r²SCAN+rVV10 by our DFT code, on a shifted 2×2×2 mesh, with the ions' part from the harmonic modes at Γ. One soft mode can dominate that part in a cell.", "known_error": "These weren't themselves checked against measurements. In 356 oxide cells both constants were a median 2% above those of a method in VASP, whose static constant erred by about 25% against measured oxides. That one was 1.6 to 1.8 times too high for five of nine films with much La or Zr, and only 0.4 to 0.6 of the four highest measured constants, those of Nb₂O₅, SrTa₂O₆, LaLuO₃ and a bismuth borate.", "electronic_dielectric_constant": 3.08, "static_dielectric_constant": 9.66, "mean_born_charges_e": {"Al": 2.59, "Ba": 2.65, "N": -2.22, "O": -1.92, "Si": 2.98}}, "run_times": ["r²SCAN+rVV10 relaxation, perturbation theory with a field and Allen–Feldman sums in our DFT code (100 atoms): 428 s on 16 vCPUs (AMD EPYC)."]}